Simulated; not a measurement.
{"formula": "Ti2InC", "space_group": "P6_3/mmc", "property": "the thermal expansion, the Grüneisen parameter, and the volume and bulk modulus when warm", "method": {"name": "quasi-harmonic phonons, starting from the crystal as relaxed in r²SCAN", "program": "The DFT code; the learned potential PET-OMAD; the learned potential PET-MAD; the learned potential PET-OMat", "settings": {"functional": "r2SCAN", "axes": false}, "run_in": "r²SCAN", "by_quantity": ["bulk modulus: r²SCAN, Reuss's bound at 300 K", "Grüneisen parameter: r²SCAN, quasi-harmonic to first order, at 300 K", "heat capacity: r²SCAN, quasi-harmonic to first order, at constant pressure, with the electrons' part, if any, at 300 K", "linear thermal expansion: r²SCAN, quasi-harmonic to first order, at 300 K; a mean over directions", "mean linear thermal expansion: r²SCAN, quasi-harmonic to first order; a mean over directions"], "in_general": "Phonons at a few wavevectors are calculated with the crystal pulled and pushed, after relaxing it in the chosen functional. Grüneisen's relation gives the expansion, at the volume of 0 K. Further anharmonicity and magnetic disorder are left out. For 50 simple crystals at 300 K, PBEsol and r²SCAN were typically 5–10% off measurement, and one time in ten a quarter off (Adachi, 2009; Corruccini and Gniewek, 1961; others). The DFT code gives the forces and stresses. Our own scripts take the compliance and the phonons by finite differences, and sum over the modes. Learned potentials, on structures that they relaxed, usually guide the choice of wavevectors and swelling.", "caveats": ["Learned potentials only chose its wavevectors and screened its stability.", "This first-order formula was chosen here over the full quasi-harmonic one because it matched measured expansions better, and this crystal may have been among those compared."]}, "structure": {"cell": {"a": 3.132, "c": 14.138}, "sites": [["Ti", "4f", "1/3", "2/3", 0.5785], ["In", "2c", "1/3", "2/3", 0.25], ["C", "2a", 0, 0, 0]], "relaxed_in": "r²SCAN", "starting_structure": "a calculated one from the Materials Project"}, "values": {"mean_linear_thermal_expansion_at_300_K_by_r²SCAN_in_10⁻⁶/K": 7.6, "mean_linear_thermal_expansion_from_300_to_1000_K_by_r²SCAN_in_10⁻⁶/K": 8.6, "mean_Grüneisen_parameter_at_300_K_by_r²SCAN": 1.37, "thermal_pressure_coefficient_at_300_K_by_r²SCAN_in_MPa/K": 3.07, "Reuss_bulk_modulus_at_300_K_by_r²SCAN_in_GPa": "131.7 (and 137.0 at 0 K without vibrations)", "heat_capacity_at_constant_pressure_at_300_K_by_r²SCAN_in_J/(K·mol_of_atoms)": 20.6, "volume_at_300_K_with_vibrations_by_r²SCAN_in_Å³_per_atom": "15.15 (and 15.01 without them)", "mean_linear_thermal_expansion_at_300_K_in_the_full_quasi-harmonic_approximation_by_r²SCAN_in_10⁻⁶/K": 7.9, "share_of_the_positive_part_of_the_expansion_at_300_K_that_modes_with_a_negative_Grüneisen_parameter_cancel_by_r²SCAN_in_%": 0}, "notes_on_the_results": {"notes": ["Thermal expansion, quasi-harmonic to first order, in the DFT code with r²SCAN. The phonons are frozen waves at 4 special wavevectors, in supercells of up to 32 atoms, with the crystal pulled and pushed by up to 0.8%. The wavevectors were chosen by the learned potentials PET-OMAD and PET-MAD, which give 8.4 and 5.8 × 10⁻⁶/K for the mean coefficient, on structures that the potentials relaxed and DFT didn't. In our tests such a set typically missed a denser one's mean coefficient by 1%, and one time in ten by 4%.", "At 300 K the mean linear coefficient is 7.6 × 10⁻⁶/K. The mean coefficient is 4.1 at 100 K, 6.5 at 200 K, 8.2 at 400 K, 8.5 at 500 K, 8.8 at 700 K, 9.0 at 1000 K and 9.1 at 1300 K, and averages 8.6 from 300 to 1000 K. The modes and the stiffness are kept as at 0 K, so a real crystal's coefficient usually rises further when hot.", "At 300 K the coefficient is the mean Grüneisen parameter, 1.37, times the heat capacity, 2.25 J/(K cm³), over three times the bulk modulus, 134.1 GPa by Reuss's bound, all at the volume that zero-point motion gives at 0 K. The first two multiply to the thermal pressure coefficient, by which the pressure rises at fixed volume: 3.07 MPa/K. The full quasi-harmonic approximation, which lets the crystal soften as it swells and here, as a simplification, takes each frequency as a straight line in the strain, gives 7.9 × 10⁻⁶/K, which is no surer.", "The lowest third of the modes, at 124 cm⁻¹ on average and with 74% of their kinetic energy on In, have a Grüneisen parameter of 1.67, and add 3.7 × 10⁻⁶/K to the mean coefficient. For the middle third (264 cm⁻¹, 96% on Ti) those are 1.25 and 2.5, and for the highest (542 cm⁻¹, 70% on C) 1.07 and 1.4. In our test, a finer set of wavevectors typically moved such a parameter by under 0.1, but by up to 0.4, and a frequency by up to 6%. No mode at these wavevectors has a negative Grüneisen parameter.", "Zero-point motion changes the static crystal's volume by +0.54%, and warming to 300 K by a further +0.43%, which makes 15.15 Å³ per atom. That takes the bulk modulus from the static crystal's 137.0 GPa to 131.7. The heat capacity at 300 K is 20.4 J/(K·mol of atoms) at constant volume, and 20.6 at constant pressure. Of each, 0.2 is the electrons'.", "The calculated modes' frequencies follow, in cm⁻¹ at the volume of 0 K, with each one's Grüneisen parameter under an even pressure in brackets. At A, which stands for 6.2% of the zone: 4 × 43 (1.74), 2 × 74 (1.96), 4 × 94 (2.04), 2 × 181 (2.24), 4 × 260 (1.06), 2 × 372 (1.05), 2 × 580 (0.97), 4 × 627 (1.06). At q = (1/4, 0, 1/2), which stands for 37.5% of the zone: 2 × 75 (1.90), 2 × 107 (1.41), 2 × 122 (1.78), 2 × 173 (1.23), 2 × 183 (1.60), 2 × 228 (1.53), 2 × 264 (1.08), 2 × 295 (1.17), 2 × 352 (1.06), 2 × 570 (1.01), 2 × 623 (1.10), 2 × 630 (1.06). At L, which stands for 18.8% of the zone: 2 × 79 (1.86), 2 × 125 (1.97), 2 × 145 (1.49), 2 × 229 (1.32), 2 × 247 (1.49), 2 × 255 (0.82), 2 × 265 (1.54), 2 × 315 (1.01), 2 × 341 (1.21), 2 × 545 (1.05), 2 × 626 (1.07), 2 × 643 (1.13). At q = (1/4, 1/4, 1/2), which stands for 37.5% of the zone: 2 × 106 (1.55), 2 × 124 (2.03), 2 × 135 (1.52), 2 × 222 (1.10), 2 × 241 (1.43), 2 × 256 (1.65), 2 × 301 (0.93), 2 × 305 (1.11), 2 × 335 (1.09), 2 × 547 (1.05), 2 × 637 (1.05), 2 × 640 (1.10). Here q is in the reciprocal axes of the conventional cell.", "In DFT the crystal is stable at the wavevectors that were calculated, near the volume that zero-point motion gives it, and hasn't been tested elsewhere. The electrons are smeared by 0.25 eV, which can hide an instability that comes from states near the Fermi level. The crystal is stable throughout the zone in the learned potentials PET-OMAD, PET-MAD and PET-OMat, on structures that the potentials relaxed and DFT didn't. Left out are defects, melting and other changes of phase, and any anharmonicity beyond the modes' shift with strain."], "on_the_method": {"caveats": ["The wavevectors were chosen by the learned potentials PET-OMAD and PET-MAD, which give 8.4 and 5.8 × 10⁻⁶/K for the mean coefficient, on structures that the potentials relaxed and DFT didn't. In our tests such a set typically missed a denser one's mean coefficient by 1%, and one time in ten by 4%.", "For the middle third (264 cm⁻¹, 96% on Ti) those are 1.25 and 2.5, and for the highest (542 cm⁻¹, 70% on C) 1.07 and 1.4. In our test, a finer set of wavevectors typically moved such a parameter by under 0.1, but by up to 0.4, and a frequency by up to 6%."]}}, "run_times": {"this_calculation": ["The learned potential PET-OMAD, relaxation, and quasi-harmonic phonons in supercells (8-atom unit cell): 74 s on 4 vCPUs (AMD EPYC).", "The learned potential PET-MAD, relaxation, and quasi-harmonic phonons in supercells (8-atom unit cell): 79 s on 4 vCPUs (AMD EPYC).", "The learned potential PET-OMat, relaxation, and quasi-harmonic phonons in supercells (8-atom unit cell): 74 s on 4 vCPUs (AMD EPYC).", "r²SCAN single point, 10 runs (8 atoms, 1,024 k-points): 15 to 20 s each on 4 vCPUs, summing to 2.7 min.", "r²SCAN single point, 26 runs: from 11 s (16 atoms, 108 k-points) to 2.7 min (32 atoms, 72 k-points) on 16 vCPUs, summing to 18 min.", "Together these used 5.3 vCPU-hours."]}}